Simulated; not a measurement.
{"formula": "K2Rh2USe6", "space_group": "C2/m", "property": "Bader charges", "method": {"name": "r²SCAN+rVV10, with Bader's analysis of the density", "program": "our DFT code", "known_error": "In our tests on over 100 crystals, our DFT code's and VASP's mean charges of an element differed by 0.01 e in the median, and by about 0.3 e at most, in perchlorates, where our DFT code's match a calculation with all the electrons."}, "notes": ["A Bader charge is not an oxidation state: in a salt it's usually smaller, and in an alloy it also counts how the atoms share the space.", "Our own script averages the atoms' charges, and gives any maximum of the density on a bond between two like atoms of a non-metal or metalloid to those atoms.", "The values leave out spin–orbit coupling.", "The remaining notes are on the crystal's structure and ground state.", "A partly filled 5f shell has several states in r²SCAN, and a calculation can end in one that is up to 0.1 eV per atom above the lowest, with another gap and another ranking of the magnetic orders.", "The ground state's moments on uranium are the spins alone, without the orbital moments that spin–orbit coupling brings. The real moments on uranium, and their order, may be quite different, or they may vanish.", "r²SCAN puts the filled 5f levels of uranium too high and the empty ones too low, so the real gap may be much wider than r²SCAN's.", "The ground state's band edges weren't searched for again with spin–orbit coupling, so its gap with that may be too wide. The ground state's two gaps alone don't show whether spin–orbit coupling has inverted the bands.", "With spin–orbit coupling a gap in r²SCAN+rVV10 is usually too narrow, unless the bands are inverted, so it needn't be nearer the real one than the gap without.", "r²SCAN+rVV10 can choose the wrong magnetic order, or give one to a crystal that really has none."], "structure": {"cell": {"a": 6.34, "b": 11.391, "c": 8.094, "beta": 104.08}, "sites": [["K", "4g", 0, 0.1551, 0], ["Rh", "4h", 0, 0.3347, 0.5], ["U", "2c", 0, 0, 0.5], ["Se", "4i", 0.3141, 0, 0.3077], ["Se", "8j", 0.2387, 0.1846, 0.6884]], "relaxed_in": "r²SCAN+rVV10", "starting_structure": "a calculated one from the Alexandria database"}, "values": {"mean_charges_e": {"K": 0.8, "Rh": 0.35, "U": 1.93, "Se": -0.71}, "mean_basin_volumes_Å3": {"K": 22.1, "Rh": 15.6, "U": 20.3, "Se": 30.6}}, "ground_state": {"method": "r²SCAN+rVV10", "program": "our DFT code", "energy_above_hull_meV_per_atom": 42, "magnetic_order": "antiferromagnetic"}, "run_times": {"this_property": ["Our DFT code, r²SCAN+rVV10 single point with Bader charges (22 atoms, 90 k-points, spin-polarised): 13 min on 16 vCPUs (Intel Xeon)."]}}